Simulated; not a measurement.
{"formula": "Mg2Pt9Bi", "space_group": "P4/mmm", "property": "relaxed structure and formation energy", "method": {"name": "r²SCAN", "program": "dft", "known_error": "On alloys and other crystals with few anions or none in our tests, it missed measured formation enthalpies by 0.05 eV per atom and volumes by 1.5% on average. Its competing phases and elements may have used any of our builds. Put on one zero, their energies agreed within 0.13 meV per atom in nine of ten, but about one magnetic run in fifty ended in another state."}, "notes": ["A learned potential took the relaxation's first steps, and DFT finished it. No distortion of lower symmetry was looked for, except any that an order of spins or orbitals brings, so the crystal may be unstable against one.", "The values with spin–orbit coupling rest on a further run, with no atom moved. All the others leave it out. In our tests on four compounds of Pb, formation energies lay 0.12 eV per atom below measured enthalpies on average without the coupling, and 0.03 below with it.", "The hull is built from a list of measured and predicted phases of these elements, in the same method. Most of those were relaxed by a learned potential and then loosely by DFT, which in a few left the potential's cell as it was.", "In our tests the cohesive energies of 22 transition metals missed by 0.4 eV per atom on average, and a compound carries its elements' errors in proportion.", "Without spin–orbit coupling, which lowers free atoms of Tl, Pb, Bi and Po, the cohesive energy is too high.", "The states at the Fermi level are averaged over about 0.1 eV.", "A label such as Pt1 counts that element's sites, in the structure's order.", "The formation energy is relative to hcp Mg, fcc Pt and rhombohedral Bi.", "Our list of phases has no other structure of this formula, so none was compared."], "structure": {"cell": {"a": 3.976, "c": 12.106}, "sites": [["Mg", "2g", 0, 0, 0.3423], ["Pt", "1c", 0.5, 0.5, 0], ["Pt", "2e", 0, 0.5, 0.5], ["Pt", "2h", 0.5, 0.5, 0.3401], ["Pt", "4i", 0, 0.5, 0.1815], ["Bi", "1a", 0, 0, 0]], "relaxed_in": "r²SCAN", "before_relaxation": {"source": "a calculated one from the Alexandria database", "space_group": "P4/mmm", "cell": {"a": 4.02, "c": 12.147}, "sites": [["Mg", "2g", 0, 0, 0.3424], ["Pt", "1c", 0.5, 0.5, 0], ["Pt", "2e", 0, 0.5, 0.5], ["Pt", "2h", 0.5, 0.5, 0.3401], ["Pt", "4i", 0, 0.5, 0.1815], ["Bi", "1a", 0, 0, 0]]}}, "values": {"formation_energy_eV_per_atom": -0.447, "energy_above_hull_meV_per_atom": 28, "cohesive_energy_eV_per_atom": 5.18, "band_gap_eV": 0.0, "states_at_fermi_level_per_eV_per_atom": 0.62, "unenhanced_sommerfeld_coefficient_mJ_per_K2_per_mol_of_atoms": 1.47, "density_g_per_cm3": 17.47, "volume_Å3_per_atom": 15.95, "magnetic_order": "none", "formation_energy_with_spin_orbit_eV_per_atom": -0.389, "band_gap_with_spin_orbit_eV": 0.0, "states_at_fermi_level_with_spin_orbit_per_eV_per_atom": 0.64, "dimensions_of_bonding": 3, "is_polar": false, "nearest_neighbours_Å": {"Mg–Pt": 2.76, "Pt–Pt": 2.76, "Pt–Bi": 2.81}, "neighbours": {"Mg": "12 Pt (4 at 2.76, 4 at 2.78 and 4 at 2.81 Å) [cuboctahedron]", "Pt1": "4 Bi at 2.81 Å and 8 Pt at 2.96 Å [cuboctahedron]", "Pt2": "4 Mg at 2.76 Å and 8 Pt (4 at 2.77 and 4 at 2.81 Å) [cuboctahedron]", "Pt3": "8 Pt (4 at 2.76 and 4 at 2.77 Å) and 4 Mg at 2.81 Å [cuboctahedron]", "Pt4": "8 Pt (2 at 2.76, 4 at 2.81 and 2 at 2.96 Å), 2 Mg at 2.78 Å and 2 Bi at 2.96 Å [cuboctahedron]", "Bi": "12 Pt (4 at 2.81 and 8 at 2.96 Å) [cuboctahedron]"}, "shortest_distances_of_other_pairs_Å": {"Mg–Mg": 3.82, "Bi–Bi": 3.98}, "lowest_mixture_of_other_formulas": [{"formula": "MgPt3", "space_group": "Pm-3m", "share_of_atoms": 0.5, "formation_energy_eV_per_atom": -0.625, "structure_is_from": "the Materials Project"}, {"formula": "MgPt7", "space_group": "Fm-3m", "share_of_atoms": 0.333, "formation_energy_eV_per_atom": -0.348, "structure_is_from": "the Materials Project"}, {"formula": "PtBi", "space_group": "P6_3/mmc", "share_of_atoms": 0.167, "formation_energy_eV_per_atom": -0.277, "structure_is_from": "the Materials Project"}], "energy_above_that_mixture_meV_per_atom": 28}, "notes_on_the_results": {"notes": ["No lower state came from starting with parallel or opposed spins."]}, "run_times": {"relaxation_and_ground_state": ["The learned potential PET-MAD, first guess at the structure, which DFT may not use (12 atoms): 13 s on 4 vCPUs (AMD EPYC).", "r²SCAN single point, 9 runs (12 atoms): from 13 s (196 k-points, light settings) to 27 s (486 k-points) on 4 vCPUs (AMD EPYC), summing to 3.0 min.", "r²SCAN single point, 4 runs (spin-polarised, light settings): from 10 s (12 atoms, 243 k-points) to 23 s (24 atoms, 100 k-points) on 16 vCPUs (AMD EPYC), summing to 65 s.", "r²SCAN relaxation (12 atoms, 196 k-points, 6 steps): 7 s on 16 vCPUs (AMD EPYC).", "r²SCAN single point with band energies (12 atoms, 256 k-points, bands at 126 k-points): 11 s on 16 vCPUs (AMD EPYC).", "r²SCAN single point with density of states (12 atoms, 150 k-points, 1,200-point k-mesh for the density of states): 11 s on 16 vCPUs (AMD EPYC).", "r²SCAN+SOC single point with density of states (12 atoms, 150 k-points, 1,200-point k-mesh for the density of states): 35 s on 16 vCPUs (AMD EPYC).", "Together these used 47 vCPU-minutes."]}}